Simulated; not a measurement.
{"formula": "BaZn2Ga", "space_group": "R-3m", "property": "relaxed structure and formation energy", "method": {"name": "r²SCAN", "program": "dft", "known_error": "On alloys and other crystals with few anions or none in our tests, it missed measured formation enthalpies by 0.05 eV per atom and volumes by 1.5% on average. Its competing phases and elements may have used any of our builds. Put on one zero, their energies agreed within 0.13 meV per atom in nine of ten, but about one magnetic run in fifty ended in another state."}, "notes": ["A learned potential took the relaxation's first steps, and DFT finished it. No distortion of lower symmetry was looked for, except any that an order of spins or orbitals brings, so the crystal may be unstable against one.", "The hull is built from a list of measured and predicted phases of these elements, in the same method. Most of those were relaxed by a learned potential and then loosely by DFT, which in a few left the potential's cell as it was.", "The states at the Fermi level are averaged over about 0.1 eV.", "The formation energy is relative to bcc Ba, hcp Zn and α-Ga.", "Our list of phases has no other structure of this formula, so none was compared."], "values": {"formation_energy_eV_per_atom": -0.277, "energy_above_hull_meV_per_atom": 101, "cohesive_energy_eV_per_atom": 2.23, "band_gap_eV": 0.0, "states_at_fermi_level_per_eV_per_atom": 0.66, "unenhanced_sommerfeld_coefficient_mJ_per_K2_per_mol_of_atoms": 1.56, "density_g_per_cm3": 5.7, "volume_Å3_per_atom": 24.59, "magnetic_order": "none", "list_of_orders": [{"order": "parallel spins", "energy_meV_per_magnetic_atom": -4.9}, {"order": "no moments", "energy_meV_per_magnetic_atom": 0}], "dimensions_of_bonding": 3, "is_polar": false, "nearest_neighbours_Å": {"Zn–Ga": 2.59, "Ba–Zn": 3.48}, "neighbours": {"Ba": "8 Zn (6 at 3.48 and 2 at 3.54 Å), 6 Ga at 3.90 Å and 6 Ba at 4.38 Å", "Zn": "3 Ga at 2.59 Å, 3 Zn at 2.77 Å and 4 Ba (3 at 3.48 and 1 at 3.54 Å)", "Ga": "6 Zn at 2.59 Å and 6 Ba at 3.90 Å"}, "lowest_mixture_of_other_formulas": [{"formula": "BaZn5", "space_group": "Cmcm", "share_of_atoms": 0.6, "formation_energy_eV_per_atom": -0.26, "structure_is_from": "the Materials Project"}, {"formula": "BaGa2", "space_group": "P6/mmm", "share_of_atoms": 0.263, "formation_energy_eV_per_atom": -0.577, "structure_is_from": "the Materials Project"}, {"formula": "Ba5Ga6", "space_group": "P6_3/mcm", "share_of_atoms": 0.138, "formation_energy_eV_per_atom": -0.515, "structure_is_from": "the Materials Project"}], "energy_above_that_mixture_meV_per_atom": 101}, "structure": {"cell": {"a": 4.376, "c": 17.793}, "sites": [["Ba", "3a", 0, 0, 0], ["Zn", "6c", 0, 0, 0.1989], ["Ga", "3b", 0, 0, 0.5]], "relaxed_in": "r²SCAN", "before_relaxation": {"source": "a calculated one from the Alexandria database", "space_group": "R-3m", "cell": {"a": 4.46, "c": 17.736}, "sites": [["Ba", "3a", 0, 0, 0], ["Zn", "6c", 0, 0, 0.2009], ["Ga", "3b", 0, 0, 0.5]]}}, "notes_on_the_results": {"notes": ["This is the lowest state found from six collinear starts. The list's distances and energies, per Ba, are from rougher runs with fewer k-points, on the structure relaxed from parallel spins. With the two compared states relaxed and with the full k-points, the lowest of them loses its moments."]}, "run_times": {"relaxation_and_ground_state": ["The learned potential PET-MAD, first guess at the structure, which DFT may not use (4 atoms): 16 s on 4 vCPUs (Intel Xeon).", "r²SCAN single point, 9 runs: from 4 s (4 atoms, 338 k-points, light settings) to 16 s (8 atoms, 160 k-points, spin-polarised, light settings) on 4 vCPUs (Intel Xeon), summing to 74 s.", "r²SCAN single point (8 atoms, 196 k-points, spin-polarised, light settings): 8 s on 16 vCPUs (Intel Xeon).", "r²SCAN relaxation (4 atoms, 500 k-points, 5 steps): 9 s on 4 vCPUs (Intel Xeon).", "r²SCAN relaxation, 4 runs (4 atoms): from 8 s (2,560 k-points, 4 steps) to 54 s (2,560 k-points, spin-polarised, 5 steps) on 16 vCPUs (Intel Xeon), summing to 2.0 min.", "r²SCAN single point with band energies (4 atoms, 500 k-points, bands at 264 k-points): 20 s on 4 vCPUs (Intel Xeon).", "Together these used 42 vCPU-minutes."]}}